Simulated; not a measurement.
{"formula": "CoNiP", "space_group": "P4/nmm", "property": "relaxed structure and formation energy", "method": {"name": "r²SCAN", "program": "dft", "known_error": "On compounds other than oxides and halides in our tests, it missed measured formation enthalpies by 0.06 eV per atom and volumes by 1.6% on average. Its competing phases and elements may have used any of our builds. Put on one zero, their energies agreed within 0.13 meV per atom in nine of ten, but about one magnetic run in fifty ended in another state."}, "notes": ["A learned potential took the relaxation's first steps, and DFT finished it. No distortion of lower symmetry was looked for, except any that an order of spins or orbitals brings, so the crystal may be unstable against one.", "The hull is built from a list of measured and predicted phases of these elements, in the same method. Most of those were relaxed by a learned potential and then loosely by DFT, which in a few left the potential's cell as it was.", "In our tests the cohesive energies of 22 transition metals missed by 0.4 eV per atom on average, and a compound carries its elements' errors in proportion.", "The states at the Fermi level are averaged over about 0.1 eV.", "r²SCAN puts the magnetic metals Cr, Fe and Co too low in energy beside many of their compounds, so one that has been made can seem unstable, most of all where that element is among its competing phases. In our tests, the formation energies of CoSb, Co₂P, Zr₂Co, HfCo₂, FeGe, FeSi and Cr₃Si lay about 0.1 to 0.2 eV per atom above measured ones, but those of Pt's alloys with Cr or Fe (CrPt₃, FePt, FePt₃ and Fe₃Pt) lay about as far below."], "structure": {"origin_choice": 2, "cell": {"a": 3.359, "c": 5.671}, "sites": [["Co", "2c", 0.25, 0.25, 0.3687], ["Ni", "2a", 0.75, 0.25, 0], ["P", "2c", 0.25, 0.25, 0.7373]], "relaxed_in": "r²SCAN", "before_relaxation": {"source": "a calculated one from the Alexandria database", "space_group": "P4/nmm", "origin_choice": 2, "cell": {"a": 3.386, "c": 5.735}, "sites": [["Co", "2c", 0.25, 0.25, 0.3682], ["Ni", "2a", 0.75, 0.25, 0], ["P", "2c", 0.25, 0.25, 0.7372]]}}, "values": {"formation_energy_eV_per_atom": -0.428, "energy_above_hull_meV_per_atom": 82, "cohesive_energy_eV_per_atom": 4.68, "band_gap_eV": 0.0, "states_at_fermi_level_per_eV_per_atom": 0.14, "unenhanced_sommerfeld_coefficient_mJ_per_K2_per_mol_of_atoms": 0.32, "density_g_per_cm3": 7.72, "volume_Å3_per_atom": 10.66, "magnetic_order": "none", "dimensions_of_bonding": 3, "is_polar": false, "nearest_neighbours_Å": {"Co–P": 2.09, "Ni–P": 2.24}, "neighbours": {"Co": "5 P (1 at 2.09 and 4 at 2.45 Å), 4 Ni at 2.68 Å and 4 Co at 2.80 Å", "Ni": "4 P at 2.24 Å, 4 Ni at 2.37 Å and 4 Co at 2.68 Å [NiP₄ tetrahedron, angles 97 to 116°]", "P": "5 Co (1 at 2.09 and 4 at 2.45 Å) and 4 Ni at 2.24 Å"}, "lowest_mixture_of_other_formulas": [{"formula": "Co2P", "space_group": "Fm-3m", "share_of_atoms": 0.5, "formation_energy_eV_per_atom": -0.455, "structure_is_by_analogy": true}, {"formula": "Ni2P", "space_group": "Fm-3m", "share_of_atoms": 0.5, "formation_energy_eV_per_atom": -0.524, "structure_is_from": "Alexandria"}], "energy_above_that_mixture_meV_per_atom": 62}, "notes_on_the_results": {"notes": ["Through its 5 P, Co shares edges with 8 Co and 4 Ni, and corners with 4 Co (Co–P–Co 152°) and 12 Ni. Through its 4 P, Ni shares edges with 4 Co and 4 Ni, and corners with 12 Co and 4 Ni (Ni–P–Ni 97°).", "The formation energy is relative to ferromagnetic fcc Co (lower in r²SCAN than its usual form), ferromagnetic fcc Ni and black P (measured enthalpies usually start from red P or else from white P, which lies higher).", "The crystal lies 82 meV per atom above another structure of this formula, one built by analogy with a form of FeCoP, in space group Pnma. That structure has a formation energy of −0.510 eV per atom and 10.6 Å³ per atom, and is listed with 12 atoms in its primitive cell. On its own mesh of k-points, that structure's gap is zero in r²SCAN.", "The Co₂P in the mixture lies 50 meV per atom below a measured form, which is in space group Pnma (COD 9009202).", "The Ni₂P in the mixture lies 33 meV per atom below a measured form, which is in space group P-62m (COD 1537576).", "The relaxed crystal is itself among the listed phases, one built by analogy with a form of NiRhP.", "No lower state came from starting with parallel or opposed spins.", "Its electrons could fill whole bands, but these overlap the next by at least 1.25 eV."]}, "run_times": {"relaxation_and_ground_state": ["The learned potential PET-OMat, first guess at the structure, which DFT may not use (6 atoms): 8 s on 4 vCPUs (AMD EPYC).", "r²SCAN single point, 10 runs: from 5 s (6 atoms, 486 k-points, light settings) to 30 s (12 atoms, 256 k-points, spin-polarised, light settings) on 4 vCPUs (Intel Xeon), summing to 2.3 min.", "r²SCAN single point (12 atoms, 256 k-points, spin-polarised, light settings): 15 s on 16 vCPUs (Intel Xeon).", "r²SCAN relaxation (6 atoms, 576 k-points, 6 steps): 15 s on 4 vCPUs (Intel Xeon).", "r²SCAN single point with band energies (6 atoms, 720 k-points, bands at 306 k-points): 15 s on 4 vCPUs (Intel Xeon).", "Together these used 16 vCPU-minutes."]}}